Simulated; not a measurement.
{"step": "C2H5* → C2H4* + H*", "face": "Cu(111)", "about": "Part of a network of reactions for the thermal atomic layer deposition of Cu on itself. The slab was cut from the crystal at rev-vdW-DF2's lattice (a = 3.608 Å), and is 6.2 Å thick, with its lowest 50% of atoms held. In rev-vdW-DF2's tests of this slab with Cl, CO and an adatom, a finer k-mesh than the energies' moved an energy of adsorption by up to 0.02 eV (1.4%), a wider cell (where the site was the same) by 0.03 eV (2.2%), and more held layers by 0.04 eV (3.0%), where the percentages are of those energies' mean size.", "method": "Plane-wave PAW DFT in our DFT code. rev-vdW-DF2 made the structures and vibrations, from starts that learned potentials proposed, and r²SCAN+rVV10, optB88-vdW and RPBE are single points on those structures. optB88-vdW is close kin to rev-vdW-DF2, so their agreement shows little, and RPBE has no dispersion, so it binds large fragments too weakly. A star marks what is adsorbed. Each fragment is alone in its cell on a clean face, where a film that grows is crowded and rough. Energies are electronic, with no zero-point energy unless they say so. The slab is Cu64, with its lowest 32 atoms held, in a cell of 0.90 nm² by 22.5 Å, with a dipole correction. Its k-mesh is 2×2 shifted for structures and 4×4 shifted for energies, which are extrapolated from a Gaussian smearing of 0.2 eV. Each energy had a search for lower electronic states. rev-vdW-DF2's also tested for a magnet, and the other methods have spin only where it found one. Wavenumbers are with the slab held still, so by the reduced mass the stretch of a bond to one of its atoms is too low, by up to about half where that atom is much the lighter. Reactants and products are each at their lowest found, and apart, from runs that aren't among those timed here. Atoms count as bonded within 1.22 times the sum of their covalent radii plus 0.1 Å, and hollows of different stacking aren't told apart.", "search": "The learned potential PET-MAD began 18 scans and 40 guesses with the bonds half made, and refined the lowest, which it also tried at 24 other places. Another learned potential climbed from 32 copies of the lowest tops. DFT tried 3 of the lowest paths, and a lower one may exist. Moves between sites and conformers are taken to be faster than the step. One calculator jumped between all these structures, which is the likely cause of any warning on its trajectory's energy.", "known_errors": ["Against 15 barriers of small molecules on Ru, Rh, Ir and NiAl, derived from measurements (three are those of functionals that match molecular beams, one of them RPBE), the mean absolute error was 0.41 eV (46% of the mean size) in rev-vdW-DF2, 0.50 (55%) in r²SCAN+rVV10, 0.35 (39%) in optB88-vdW and 0.16 (18%) in RPBE. On average rev-vdW-DF2 put the 7 from the gas 0.56 eV (77%) too low, the 5 splittings on the surface 0.29 eV (31%) too low and the 3 recombinations 0.28 eV (22%) too high. In rev-vdW-DF2, 29 differences between them of over 0.2 eV (0.87 on average) were 58% off, and 86% had the right sign. So rev-vdW-DF2 missed our pass mark (0.2 eV and 25%, with differences under 50% off and 85% right in sign). RPBE met it. Trends between faces are barely tested. No measured case had a halogen, a precursor or a large ligand, or was on Mo or a silicide.", "A random 162 steps were searched again on PET-MAD alone, about three times as hard and from another seed. In rev-vdW-DF2 its top was over 0.1 eV lower (about 14% of a typical barrier) in 24, and that much higher in 11. Only 10 of the lower ones were converged saddles that lead to the products, and those were at most 0.5 eV lower.", "As a test of the program alone, VASP made r²SCAN+rVV10 single points on the same structures for 1099 steps of smaller fragments without spin. Its barriers differed from our DFT code's by a mean 0.004 eV (0.6% of their mean size), and by at most 0.03."], "outcome": "The top is a saddle that was converged on DFT's forces, with a negative curvature along its mode. DFT relaxations from its two sides gave the structures before and after it. Those could stop at 0.05 eV/Å, so either may be a shelf and no true minimum.", "top_above_the_reactants_eV": {"rev-vdW-DF2": 0.73, "r²SCAN+rVV10": 0.69, "optB88-vdW": 0.81, "RPBE": 0.87, "range": "0.18 eV, 23% of their mean size (0.12 eV without RPBE)"}, "reaction_energy_eV": {"rev-vdW-DF2": 0.1, "r²SCAN+rVV10": 0.03, "optB88-vdW": 0.12, "RPBE": 0.2, "range": "0.17 eV, 151% of their mean size (0.09 eV without RPBE)", "signs": "too near zero to tell"}, "rates": {"about": "By transition-state theory, at kT/h over the highest in free energy of the top and the two sides, with no tunnelling, diffusion or count of equivalent paths. Where two fragments meet, a constant is per site, and is to be multiplied by both coverages. The adsorbate's atoms vibrate harmonically on a rigid slab, with imaginary modes and those under 50 cm⁻¹ raised to that, which understates the entropy of what is loosely bound.", "°C": [200, 300, 400], "forward": {"rev-vdW-DF2_zero_point_change_to_the_top_eV": -0.14, "rev-vdW-DF2_prefactor_over_the_top_at_300_°C_per_s": "3.4e+12", "log10_rate_constant_per_s": {"rev-vdW-DF2": [6.2, 7.4, 8.2], "r²SCAN+rVV10": [6.7, 7.8, 8.5], "optB88-vdW": [5.4, 6.7, 7.6], "RPBE": [4.8, 6.2, 7.2], "range": [1.9, 1.6, 1.3], "range_without_RPBE": [1.3, 1.1, 0.9]}}, "backward": {"rev-vdW-DF2_zero_point_change_to_the_top_eV": -0.04, "rev-vdW-DF2_prefactor_over_the_top_at_300_°C_per_s": "4.0e+12", "log10_rate_constant_per_s": {"rev-vdW-DF2": [6.3, 7.4, 8.2], "r²SCAN+rVV10": [6.0, 7.2, 8.0], "optB88-vdW": [5.7, 6.9, 7.8], "RPBE": [5.8, 7.0, 7.9], "range": [0.6, 0.5, 0.4], "range_without_RPBE": [0.6, 0.5, 0.4]}}}, "in_rev-vdW-DF2": {"apart": {"C2H5*": "C to 2 Cu", "C2H4*": "C to 1 Cu (×2)", "H*": "H to 3 Cu"}, "along_the_path": {"before": {"eV_against_the_top_on_the_structures_mesh": -0.67, "parting_C4–H5_Å": 1.1, "bonded": "C to 2 Cu"}, "top": {"eV_against_the_top_on_the_structures_mesh": 0.0, "parting_C4–H5_Å": 1.56, "bonded": "C to 1 Cu (×2); H to 1 Cu"}, "after": {"eV_against_the_top_on_the_structures_mesh": -0.4, "parting_C4–H5_Å": 2.45, "bonded": "C to 1 Cu; H to 3 Cu"}}, "at_the_top": {"bonds_to_the_slab_Å": {"C1–Cu(s)": [2.15], "C4–Cu(s)": [2.2], "H5–Cu(s)": [1.7]}, "own_bonds_Å": {"C1–H2": 1.1, "C1–H3": 1.09, "C1–C4": 1.44, "C4–H6": 1.09, "C4–H7": 1.09}, "bader_charge_e": -0.22, "bader_charges_e": {"C1": -0.19, "H2": 0.04, "H3": 0.04, "C4": -0.09, "H5": -0.12, "H6": 0.06, "H7": 0.06}, "work_function_eV": {"clean": 5.02, "with_it": 4.31}, "d_band_centre_of_the_bonded_atoms_when_clean_eV": -2.44, "largest_move_of_a_slab_atom_Å": 0.19, "wavenumbers_cm-1": "988i 72 84 120 254 387 413 672 839 880 977 1050 1123 1204 1321 1381 1424 2981 3014 3056 3104", "structure_Å": "C1 0.00 0.00 2.05; H2 -0.04 1.07 2.26; H3 0.97 -0.46 2.27; C4 -1.18 -0.77 2.36; H5 -2.03 -1.36 1.20; H6 -2.04 -0.23 2.76; H7 -1.03 -1.77 2.79; Cu(s) -0.88 -0.61 0.19"}}, "run_times": ["a search for a fragment's poses with the learned potential PET-MAD (71 atoms): 153 s on 16 vCPUs (AMD EPYC).", "a search for a step's saddles with the learned potential PET-MAD (71 atoms): 416 s on 16 vCPUs (Intel Xeon).", "rev-vdW-DF2 search for a saddle and its ends in our DFT code, with the learned potential PET-MAD choosing the steps (71 atoms): 1,348 s on 16 vCPUs (Intel Xeon).", "rev-vdW-DF2 relaxation of a slab in our DFT code (64 atoms): 33 s on 16 vCPUs (AMD EPYC).", "rev-vdW-DF2 single point on a slab in our DFT code, with a search for lower electronic states, 3 runs (64 to 71 atoms): 61 to 403 s each on 16 vCPUs (AMD EPYC, Intel Xeon).", "r²SCAN+rVV10 single point on a slab in our DFT code, with a search for lower electronic states, 2 runs (64 to 71 atoms): 156 to 213 s each on 16 vCPUs (AMD EPYC).", "optB88-vdW single point on a slab in our DFT code, with a search for lower electronic states, 2 runs (64 to 71 atoms): 51 to 70 s each on 16 vCPUs (AMD EPYC).", "RPBE single point on a slab in our DFT code, with a search for lower electronic states, 2 runs (64 to 71 atoms): 42 to 202 s each on 16 vCPUs (AMD EPYC, Intel Xeon).", "searches for saddles and their ends with a learned potential, and not DFT (71 atoms): 20 s on one shared H100.", "rev-vdW-DF2 force constants of an adsorbate by finite differences in our DFT code, 2 runs (71 atoms): 197 to 397 s each on 16 vCPUs (AMD EPYC)."]}